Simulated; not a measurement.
{"formula": "YOs2", "space_group": "P6_3/mmc", "property": "relaxed structure and ground state", "method": {"name": "MS2", "program": "VASP 6.6.1", "in_general": "The crystal is relaxed with density functional theory in VASP, a plane-wave PAW code, using MS2, a meta-GGA functional, with spin. DFT starts from a learned potential's guess (PET-MAD or PET-OMat) where that lies near the starting structure, and from the starting structure too where the guess goes far. A few collinear magnetic orders are tried wherever a moment survives, and the relaxation keeps the starting symmetry unless such an order lowers it. All this is at 0 K, for perfectly ordered crystals, without zero-point energy, spin–orbit coupling, a Hubbard U or long-range dispersion forces. VASP gives the energies, forces and stresses, and our own optimiser moves the atoms and the cell, with the stress corrected for the finite cutoff. In our tests, runs on one structure settled in states up to 0.17 eV per atom apart, and volumes were up to 8% too small."}, "values": {"volume_Å3_per_atom": 17.59, "density_g_per_cm3": 14.77, "formation_energy_eV_per_atom": -0.238, "band_gap_eV": 0.0, "magnetic_order": "none"}, "structure": {"cell": {"a": 5.257, "c": 8.817}, "sites": [["Y", "4f", "1/3", "2/3", 0.0653], ["Os", "2a", 0, 0, 0], ["Os", "6h", 0.8291, 0.6582, 0.25]], "relaxed_in": "MS2", "starting_structure": "a calculated one from the Materials Project", "before_relaxation": {"space_group": "P6_3/mmc", "cell": {"a": 5.278, "c": 8.931}, "sites": [["Y", "4f", "1/3", "2/3", 0.0657], ["Os", "2a", 0, 0, 0], ["Os", "6h", 0.8288, 0.6576, 0.25]]}}, "notes_on_the_results": {"notes": ["Relaxed YOs₂: space group P6_3/mmc, 12 atoms in the primitive cell, 17.59 Å³ per atom, 14.77 g/cm³", "Neighbours: Y has 12 Os (9 at 3.09 and 3 at 3.15 Å) and 4 Y (3 at 3.25 and 1 at 3.26 Å). Os1 has 6 Os at 2.70 Å and 6 Y at 3.09 Å [icosahedron]. Os2 has 6 Os (2 at 2.56 and 4 at 2.70 Å) and 6 Y (4 at 3.09 and 2 at 3.15 Å) [icosahedron].", "Formation energy: −0.238 eV per atom, from hcp Y (space group P6_3/mmc, ferromagnetic in MS2, unlike the real metal) and hcp Os (space group P6_3/mmc).", "Magnetism: no moments. No lower state came from starting with parallel or opposed spins.", "Band gap (MS2): none, so it is a metal. The density of states at the Fermi level, averaged over about 0.1 eV, is 1.10 per eV per atom."]}, "run_times": {"this_calculation": ["VASP, MS2 single point, 8 runs (12 atoms, light settings): from 3.2 min (144 k-points) to 10 min (144 k-points, spin-polarised) on 4 vCPUs (AMD EPYC), summing to 64 min.", "VASP, MS2 single point, 2 runs (12 atoms): 2.0 min (320 k-points) and 5.4 min (144 k-points, spin-polarised, light settings) on 16 vCPUs.", "The learned potential PET-OMat, finite-difference Hessian to precondition DFT's relaxation, 2 runs (12 atoms): 8 to 10 s each on 4 vCPUs (AMD EPYC).", "VASP, MS2 relaxation, 2 runs (12 atoms): 6.1 min (144 k-points, 4 steps) and 9.3 min (320 k-points, 3 steps) on 16 vCPUs (AMD EPYC).", "VASP, MS2 single point with band energies (12 atoms, 320 k-points, bands at 64 k-points): 4.2 min on 16 vCPUs (AMD EPYC).", "Together these used 11 vCPU-hours."]}}